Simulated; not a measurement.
{"material": "amorphous Ge₁₆Se₈₄", "nominal_atomic_percent": {"Ge": 16.0, "Se": 84.0}, "how_its_cells_were_made": "A learned potential (a NEP) cooled 6 melts of about 100 atoms (starting temperature 1200 K) at 0.7 K/ps, under 0.3 GPa, and another, PET-MAD, annealed them. VASP, in r²SCAN+rVV10 without spin, then relaxed each glass's atoms and volume at 0 K. The melts were cooled under a load, which was chosen to bring six trial glasses near their measured densities. So fast a quench leaves more disorder than a real glass has, and the composition may really crystallise or unmix.", "cell": "Number 2 of 6. One cell's values scatter about the glass's.", "atoms_in_the_cell": {"Ge": 16, "Se": 84}, "structure": {"method": "A learned potential's quench, last relaxed in r²SCAN+rVV10 by our DFT code.", "cubic_cell_side_angstrom": 14.539, "positions_angstrom": {"Ge": [[8.09, 12.17, 4.68], [7.8, 11.43, 1.25], [14.26, 8.81, 4.6], [10.53, 3.14, 1.69], [13.25, 8.62, 13.41], [13.68, 5.82, 6.49], [5.71, 6.84, 2.91], [10.82, 6.22, 14.45], [0.92, 4.69, 9.49], [2.09, 4.31, 12.37], [12.3, 8.2, 2.39], [14.5, 14.38, 13.35], [12.6, 3.79, 4.49], [7.6, 8.11, 14.47], [11.03, 0.46, 13.87], [8.73, 4.63, 9.92]], "Se": [[9.17, 14.22, 5.21], [0.37, 7.83, 6.66], [6.27, 6.26, 0.63], [6.27, 11.32, 9.16], [13.28, 5.21, 8.75], [9.51, 7.64, 13.08], [3.7, 9.21, 0.89], [9.94, 4.06, 14.13], [6.26, 2.43, 1.24], [4.42, 4.09, 12.64], [6.35, 14.48, 9.71], [9.04, 0.37, 7.42], [9.05, 3.96, 3.35], [5.67, 1.64, 11.17], [8.21, 9.19, 1.91], [2.7, 10.55, 5.79], [2.6, 3.68, 8.12], [4.74, 13.68, 6.46], [0.76, 10.94, 4.6], [7.36, 2.24, 3.26], [7.06, 5.99, 6.17], [1.67, 12.02, 0.94], [13.32, 12.42, 12.67], [10.75, 14.48, 10.41], [11.73, 1.85, 5.56], [5.15, 0.42, 13.14], [11.51, 2.1, 9.43], [10.54, 6.63, 2.22], [10.08, 0.84, 1.49], [10.68, 3.6, 10.94], [3.75, 8.28, 3.03], [4.2, 14.23, 8.65], [5.15, 5.44, 10.8], [6.55, 9.79, 13.08], [9.36, 0.6, 12.13], [1.77, 0.17, 11.8], [12.82, 3.54, 2.15], [12.16, 9.77, 0.65], [2.85, 4.18, 1.64], [3.47, 12.23, 13.98], [9.68, 11.24, 7.88], [8.53, 10.26, 6.07], [1.15, 3.86, 14.48], [0.6, 1.08, 6.61], [3.32, 6.01, 5.28], [1.14, 13.61, 7.68], [0.83, 14.22, 1.04], [3.44, 0.62, 3.22], [5.41, 9.64, 7.69], [4.89, 4.8, 3.92], [7.09, 0.59, 14.43], [8.36, 10.47, 9.71], [12.97, 1.69, 13.32], [4.99, 1.01, 4.98], [0.27, 4.14, 5.26], [7.1, 3.44, 8.61], [9.48, 12.26, 2.71], [8.18, 11.45, 13.44], [0.96, 9.32, 12.99], [5.73, 12.39, 1.94], [0.62, 2.95, 11.07], [13.56, 0.55, 4.93], [11.97, 9.4, 4.4], [2.44, 12.42, 11.89], [14.49, 7.36, 2.72], [7.53, 7.47, 4.32], [9.8, 6.33, 8.66], [5.89, 11.44, 4.07], [13.44, 9.53, 9.68], [11.67, 12.76, 14.31], [13.1, 6.28, 13.76], [8.39, 2.63, 6.84], [3.46, 8.9, 8.78], [12.77, 11.57, 8.75], [7.79, 7.32, 7.96], [2.09, 2.54, 3.16], [2.04, 10.65, 8.09], [11.93, 9.26, 11.49], [4.01, 5.42, 7.43], [7.35, 5.78, 11.56], [11.58, 5.75, 5.39], [14.2, 13.3, 9.51], [1.79, 6.3, 11.02], [2.5, 7.81, 13.92]]}}, "density": {"method": "The volume that VASP's r²SCAN+rVV10 gave after the learned potential's quench.", "known_error": "It was about 4% under the measured density in 32 chalcogenide glasses and films.", "g_per_cm3": 4.21}, "thermal_conductivity": {"method": "Calculated by the harmonic theory of Allen and Feldman, in r²SCAN+rVV10 without spin, by our plane-wave PAW DFT code. That relaxed the cell's atoms again at its volume, to 0.003 eV/Å, and found its force constants by perturbation theory, at 300 eV and Γ. They were interpolated to 4×4×4 wavevectors, with the long-ranged forces of the Born charges. A mode's diffusivity sums its couplings to the others by the heat flux, and we gave that sum's delta function a Gaussian's standard deviation of 0.36 meV, which is four spacings of the lower half of the modes. The modes have Bose–Einstein statistics, and the structure is frozen at every temperature. Anharmonicity, the long free paths of sound waves, any electrons' heat and a film's interfaces are left out.", "known_error": "It usually reads low, and it failed its check on changes. For about 35 chalcogenide glasses and films at room temperature, it gave a median of about 0.75 of the measured value, and 0.6 to 1.15 for eight in ten. Most bulk selenides read about 0.7, as did Ge₂Sb₂Te₅, the best-measured film, while one laboratory's films and two Te-rich glasses mostly read high. It followed the changes among bulk Ge–Ga–Se glasses, but among like tellurides it did worse than assuming none. Other temperatures are unchecked, and many such glasses soften or crystallise below 600 K.", "at_300_k_w_per_m_k": 0.145, "along_x_y_and_z_at_300_k_w_per_m_k": [0.124, 0.134, 0.177], "by_temperature_w_per_m_k": {"100 K": 0.132, "150 K": 0.139, "200 K": 0.142, "250 K": 0.144, "300 K": 0.145, "400 K": 0.146, "500 K": 0.146, "600 K": 0.147}}, "dielectric_response": {"method": "Perturbation theory in r²SCAN+rVV10 by our DFT code, on one shifted k-point, with the ions' part from the harmonic modes at Γ. One soft mode can dominate that part in a cell.", "known_error": "These weren't checked against measurements, and defect levels in a quenched cell's gap can inflate them. In 99 chalcogenide cells the electronic constant was a median 6% above that of a method in VASP, and the static one 9%.", "electronic_dielectric_constant": 6.87, "static_dielectric_constant": 8.35, "mean_born_charges_e": {"Ge": 2.43, "Se": -0.46}}, "run_times": ["r²SCAN+rVV10 relaxation, perturbation theory with a field and Allen–Feldman sums in our DFT code (100 atoms): 1,068 s on 16 vCPUs (AMD EPYC)."]}